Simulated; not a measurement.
{"material": "WSSe (S–W–Se from the bottom) on WSe₂, parallel", "series": ["One layer on WSe₂, parallel, on a common lattice: the upper layer changes", "WSSe (S–W–Se from the bottom) on one layer, parallel, on a common lattice: the lower layer changes"], "method": "Plane-wave PAW DFT in VASP, with static nuclei and a dipole correction, for a free-standing stack. It's relaxed in r²SCAN+rVV10 at 380 eV and 12×12 k-points, and again in each of rev-vdW-DF2, optB86b-vdW and LDA, on that method's own lattice. The layers are strained to one lattice, at which their tensions cancel, so there is no moiré. HSE06-D3(BJ) gives single points on the r²SCAN+rVV10 structures, at 350 eV and 9×9 k-points. The RPA is a single point on PBEsol's orbitals at the r²SCAN+rVV10 structures, at 350 eV and 6×6 k-points in a cell 21 Å high, extrapolated from a response of up to 150 eV, without its long-wave term. Levels are generalised Kohn–Sham ones, on the mesh and the lines of symmetry, or for HSE06 on its mesh and at the main method's edges and valleys. Spin–orbit coupling is left out unless it's named, and starts with spin were tried in r²SCAN+rVV10. Each layer's type of structure is assumed, and it may never have been made in that form. The whole upper layer is shifted along the cell's long diagonal, and at each shift only its mean place in the plane is held. Each stacking keeps its symmetry, which in the hollows is threefold. Barriers and stresses are read from a Fourier series through those energies and slopes. Real bilayers switch by moving their walls, so the barrier gives no coercive field. The FFT grids are set by hand, so that compared runs share them, and VASP warns wherever one is under its accurate size.", "definitions": "In the eclipsed stacking the facing anions lie over each other, and the hollow ones are a third and two thirds of the cell's long diagonal from it. A stacking's letters are its planes' sites from the bottom, with capitals for the anions and a space between layers. Two layers are parallel if the sites run the same way from the first plane of each to its second. The binding energy is against the layers alone on the same lattice, per area of one interface, and a spacing is between the facing planes of atoms. The potential's step is the electrostatic potential in the vacuum above less that below, and so is positive where the dipole points up. An electron's vacuum level is that much higher below than above. The polarisation is the dipole per area, which is ε₀ times the step. The moved electrons are those that cross the middle of a gap as the layers are put together.", "known_errors": ["Against measurements, r²SCAN+rVV10's mean absolute error, as a share of their mean, is 16% for the steps of BN's and four dichalcogenides' parallel stacks of 2 to 6 layers (chiefly Wang et al., arXiv:2108.07659, and Cao et al., arXiv:2407.20303; 14 values, mostly too low; 18% in changes between like cases, with 13 of 16 the right way; mark met); 2.8% for a BN bilayer's steps up to 1.7 GPa (arXiv:2609.30491; 5 values, mostly too high; 13% in changes between like cases, with 10 of 10 the right way; mark met); 6% for the splittings at K between the layers of WSe₂ (2 values; 36% in changes between like cases, with 1 of 1 the right way; mark met); 7% for bilayers' shear modes (10 values, mostly too low; 29% in changes between like cases, with 4 of 4 the right way; mark met); 6% for their breathing modes (7 values, mostly too low; 48% in changes between like cases, with 5 of 5 the right way; mark met); 51% for a shear wall's width in WS₂ (Weston et al., arXiv:1911.12664, who don't define it; 1 value, too high; mark missed); 0.3% for hexagonal layers' lattice constants, against their bulk crystals' (11 values, mostly too high; 2.2% in changes between like cases, with 53 of 53 the right way; mark met); 1.6% for the distances between layers' middles, against their bulk crystals' (13 values, mostly too high; 3.4% in changes between like cases, with 67 of 67 the right way; mark met). The marks are our own, and were set beforehand.", "Barriers and binding energies weren't checked against measurements. In an early sample of these bilayers, the bridge's energy differs from the RPA's by 6% (40 cases, and 30% at worst) in r²SCAN+rVV10, and by 77% (40 cases, mostly above, and 124% at worst) in HSE06-D3(BJ). Neither the RPA nor HSE06-D3(BJ) has its own spacings, on which that energy depends steeply.", "The LDA has no long-range dispersion. Its binding energies in an early sample of bilayers differ from r²SCAN+rVV10's by 34% (144 cases, mostly below, and 50% at worst).", "In an early sample, Quantum ESPRESSO differs from VASP by 7% (47 cases, mostly below, and at worst −9.9 against +1.9 mV) in the step, and 11% (56 cases, mostly below, and 18% at worst) in the bridge's energy. Each such percentage is the sum of the differences' sizes over the sum of the values'. A later case can differ by more than the sample's worst.", "A Janus layer's own step differs between the codes through Quantum ESPRESSO's potentials, which were made for PBE. In one MoSSe layer its step is 11% under VASP's with PseudoDojo's and 5% over with SG15's, while harder potentials move VASP's by under 2%.", "Band edges and gaps weren't checked against measurements. These methods' gaps, HSE06's included, are usually under a free layer's quasiparticle gap."], "layers_from_the_bottom": [{"layer": "WSe₂", "structure": "trigonal prismatic (H)", "r²SCAN+rVV10": {"own_lattice_constant_A": 3.303, "strain_percent": -1.06, "size_of_its_own_step_V": 0.0}}, {"layer": "WSSe (S–W–Se from the bottom)", "structure": "trigonal prismatic (H)", "r²SCAN+rVV10": {"own_lattice_constant_A": 3.237, "strain_percent": 0.97, "size_of_its_own_step_V": 0.706}}], "symmetry": "The two hollow stackings aren't related by symmetry, so they can differ in energy, and their dipoles needn't be opposite.", "lattice_constant_A": {"r²SCAN+rVV10": 3.268, "rev-vdW-DF2": 3.265, "optB86b-vdW": 3.262, "LDA": 3.22}, "binding_energy_in_the_lower_hollow_meV_per_A2": {"r²SCAN+rVV10": 21.82, "LDA": 13.22}, "stackings": {"first hollow": {"sites": "AbA BcB", "spacing_A": {"r²SCAN+rVV10": 3.168, "rev-vdW-DF2": 3.07, "optB86b-vdW": 3.087, "LDA": 2.948}, "potential's_step_mV": {"r²SCAN+rVV10": 584.8, "rev-vdW-DF2": 564.3, "optB86b-vdW": 573.9, "LDA": 508.2, "HSE06-D3(BJ)": 639.2}, "upward_force_left_on_the_upper_layer_eV_per_A_per_cell": {"HSE06-D3(BJ)": -0.155}, "electrons_moved_up_1e12_per_cm2": {"r²SCAN+rVV10": [3.85]}, "shear_mode_of_rigid_layers_per_cm": {"r²SCAN+rVV10": 15.5, "rev-vdW-DF2": 16.8, "optB86b-vdW": 16.4, "LDA": 18.9}, "breathing_mode_of_rigid_layers_per_cm": {"r²SCAN+rVV10": 25.9, "rev-vdW-DF2": 27.0, "optB86b-vdW": 26.5, "LDA": 27.6}, "gap_eV": {"r²SCAN+rVV10": 1.049, "rev-vdW-DF2": 1.012, "rev-vdW-DF2 with spin–orbit coupling": 0.755, "optB86b-vdW": 1.031, "LDA": 1.042, "HSE06": 1.353}, "valence_and_conduction_edges_against_the_vacuum_above_eV": {"r²SCAN+rVV10": [-4.697, -3.648], "rev-vdW-DF2": [-4.702, -3.69], "rev-vdW-DF2 with spin–orbit coupling": [-4.495, -3.74], "optB86b-vdW": [-4.659, -3.628], "LDA": [-4.675, -3.633], "HSE06": [-4.807, -3.454]}, "their_places": {"r²SCAN+rVV10": ["Γ, with 55% and 46% on the layers from the bottom", "K, with 0% and 100% on the layers from the bottom"], "rev-vdW-DF2 with spin–orbit coupling": ["K, with 100% and 0% on the layers from the bottom", "K, with 0% and 100% on the layers from the bottom"], "HSE06": ["K, with 100% and 0% on the layers from the bottom", "K, with 0% and 100% on the layers from the bottom"]}}, "second hollow": {"sites": "AbA CaC", "energy_over_the_first_hollow_meV_per_cell": {"r²SCAN+rVV10": 5.64, "optB86b-vdW": 6.99, "LDA": 9.51, "HSE06-D3(BJ)": 10.16, "RPA@PBEsol": 7.33}, "spacing_A": {"r²SCAN+rVV10": 3.205, "rev-vdW-DF2": 3.121, "optB86b-vdW": 3.13, "LDA": 3.014}, "potential's_step_mV": {"r²SCAN+rVV10": 697.6, "rev-vdW-DF2": 692.6, "optB86b-vdW": 695.5, "LDA": 672.9, "HSE06-D3(BJ)": 743.0}, "upward_force_left_on_the_upper_layer_eV_per_A_per_cell": {"HSE06-D3(BJ)": -0.151}, "electrons_moved_up_1e12_per_cm2": {"r²SCAN+rVV10": [0.36]}, "shear_mode_of_rigid_layers_per_cm": {"r²SCAN+rVV10": 14.0, "rev-vdW-DF2": 14.7, "optB86b-vdW": 14.5, "LDA": 16.1}, "breathing_mode_of_rigid_layers_per_cm": {"r²SCAN+rVV10": 25.9, "rev-vdW-DF2": 26.6, "optB86b-vdW": 26.4, "LDA": 26.6}, "gap_eV": {"r²SCAN+rVV10": 0.958, "rev-vdW-DF2": 0.899, "rev-vdW-DF2 with spin–orbit coupling": 0.623, "optB86b-vdW": 0.905, "LDA": 1.017, "HSE06": 1.246}, "valence_and_conduction_edges_against_the_vacuum_above_eV": {"r²SCAN+rVV10": [-4.603, -3.644], "rev-vdW-DF2": [-4.586, -3.686], "rev-vdW-DF2 with spin–orbit coupling": [-4.361, -3.737], "optB86b-vdW": [-4.53, -3.625], "LDA": [-4.645, -3.628], "HSE06": [-4.697, -3.452]}, "their_places": {"r²SCAN+rVV10": ["K, with 100% and 0% on the layers from the bottom", "K, with 0% and 100% on the layers from the bottom"], "rev-vdW-DF2 with spin–orbit coupling": ["K, with 99% and 1% on the layers from the bottom", "K, with 0% and 100% on the layers from the bottom"], "HSE06": ["K, with 100% and 0% on the layers from the bottom", "K, with 0% and 100% on the layers from the bottom"]}}, "bridge": {"sites": "midway between the hollows", "energy_over_the_first_hollow_meV_per_cell": {"r²SCAN+rVV10": 17.66, "LDA": 23.8, "HSE06-D3(BJ)": 34.38, "RPA@PBEsol": 18.91}, "spacing_A": {"r²SCAN+rVV10": 3.299, "LDA": 3.125}, "potential's_step_mV": {"r²SCAN+rVV10": 647.7, "LDA": 602.0, "HSE06-D3(BJ)": 697.6}, "upward_force_left_on_the_upper_layer_eV_per_A_per_cell": {"HSE06-D3(BJ)": -0.145}}, "eclipsed": {"sites": "AbA AbA", "energy_over_the_first_hollow_meV_per_cell": {"r²SCAN+rVV10": 73.21, "optB86b-vdW": 75.16, "LDA": 74.64, "HSE06-D3(BJ)": 142.22}, "spacing_A": {"r²SCAN+rVV10": 3.799, "rev-vdW-DF2": 3.708, "optB86b-vdW": 3.714, "LDA": 3.728}, "potential's_step_mV": {"r²SCAN+rVV10": 669.5, "rev-vdW-DF2": 662.9, "optB86b-vdW": 670.4, "LDA": 636.6, "HSE06-D3(BJ)": 717.1}, "upward_force_left_on_the_upper_layer_eV_per_A_per_cell": {"HSE06-D3(BJ)": -0.119}}}, "sliding_between_the_hollows": {"change_in_the_step_from_the_first_to_the_second_mV": {"r²SCAN+rVV10": 112.7, "rev-vdW-DF2": 128.3, "optB86b-vdW": 121.5, "LDA": 164.7, "HSE06-D3(BJ)": 103.8}, "half_the_change_in_polarisation_pC_per_m": {"r²SCAN+rVV10": 0.499, "rev-vdW-DF2": 0.568, "optB86b-vdW": 0.538, "LDA": 0.729, "HSE06-D3(BJ)": 0.46}, "methods_agree_on_that_change's_sign": "yes", "methods_agree_on_the_lower_hollow": "yes", "barrier_from_the_lower_hollow_meV_per_cell": {"r²SCAN+rVV10": 17.76, "LDA": 23.97}, "barrier_from_the_lower_hollow_meV_per_A2": {"r²SCAN+rVV10": 1.92, "LDA": 2.67}, "barrier_from_the_higher_hollow_meV_per_cell": {"r²SCAN+rVV10": 12.12, "LDA": 14.46}, "largest_shear_stress_out_of_the_lower_hollow_MPa": {"r²SCAN+rVV10": 493.0, "optB86b-vdW": 543.0, "LDA": 702.0}}, "r²SCAN+rVV10_along_the_long_diagonal": {"shift_from_the_eclipsed_stacking_A": [0.0, 0.943, 1.887, 2.359, 2.83, 3.302, 3.774, 4.717], "energy_meV_per_cell": [73.21, 46.81, 0.0, 9.57, 17.66, 13.04, 5.64, 47.54], "spacing_A": [3.799, 3.53, 3.168, 3.23, 3.299, 3.258, 3.205, 3.535], "potential's_step_mV": [669.5, 648.0, 584.8, 607.7, 647.7, 680.6, 697.6, 666.8]}, "second_code": {"method": "rev-vdW-DF2 in Quantum ESPRESSO, with PseudoDojo's norm-conserving potentials at 90 Ry, on VASP's structures", "bridge's_energy_over_the_first_hollow_meV_per_cell": {"Quantum ESPRESSO": 18.18}, "first_hollow's_step_mV": {"VASP": 564.3, "Quantum ESPRESSO": 496.8}}, "r²SCAN+rVV10_structure_in_the_first_hollow": {"cell_A": [[2.8303, -1.6341, 0.0], [2.8303, 1.6341, 0.0], [0.0, 0.0, 24.0]], "fractional_positions": {"Se": "0.0000 0.0000 0.2971; 0.0000 0.0000 0.4371; 0.3333 0.3333 0.7029", "W": "0.3333 0.3333 0.3671; 0.6667 0.6667 0.6325", "S": "0.3333 0.3333 0.5691"}}, "run_times": ["rev-vdW-DF2 single point in Quantum ESPRESSO, 3 runs (6 atoms): 306 to 1,494 s each on 16 vCPUs (AMD EPYC, Intel Xeon)."]}